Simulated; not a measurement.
{"formula": "Y2RhCuGa4", "space_group": "Amm2", "property": "optical response and colour of a metal", "method": {"name": "r²SCAN", "program": "dft", "known_error": "In our tests on 21 metals, its reflectance near 633 nm missed the measured one by 4 percentage points in the median, but by 19 to 28 in copper, TiN and AuAl₂, and in an earlier test by 38 in VN."}, "notes": ["The spectrum is that of independent particles, without local fields or spin–orbit coupling. The free electrons' damping isn't calculated, but taken as 0.1 eV. The transitions between bands are smeared by 0.1 eV, and their lifetimes, which would smooth peaks and dips, are left out.", "A reflectance is a flat surface's at normal incidence, and the colour is that of its mirror reflection in daylight. They and ε are means over polarisations. The film is free-standing and has that mean ε, and the sunlight is AM1.5G. The sphere is far smaller than the wavelength, and a value for a range is a mean over photon energy.", "The lowest plasmon is taken as the first energy at which ε₁ rises through zero with an ε₂ under 2, or under 5 if that zero is sharp. The strongest peak of energy loss can lie far higher. Over 8 eV ε₁ often grazes zero, so the plasmon can be many eV wide, and another zero could have counted. Its energy hasn't been tested against measurement."], "structure": {"cell": {"a": 6.649, "b": 4.241, "c": 10.113}, "sites": [["Y", "2a", 0, 0, 0], ["Y", "2b", 0.5, 0, 0.1599], ["Rh", "2a", 0, 0, 0.2853], ["Cu", "2b", 0.5, 0, 0.872], ["Ga", "4c", 0.1974, 0, 0.7149], ["Ga", "4c", 0.3081, 0, 0.4445]], "relaxed_in": "r²SCAN", "starting_structure": "a calculated one from the Open Quantum Materials Database"}, "values": {"unscreened_plasma_energy_of_free_electrons_eV": 3.78, "least_unscreened_plasma_energy_over_polarisations_eV": 2.97, "polarisation_of_plasmon_and_onset": "along b", "lowest_plasmon_eV": 14.36, "interband_onset_eV": null, "reflectance_percent": {"450 nm": 47, "550 nm": 52, "633 nm": 56, "650 nm": 56}, "permittivity_at_633_nm": {"ε1": -1.4, "ε2": 22}, "interband_ε2": {"0.5 eV": 49, "0.75 eV": 33, "1 eV": 26, "1.25 eV": 30, "1.5 eV": 23, "2 eV": 21, "3 eV": 14, "5 eV": 9.3}, "plasmonic_quality_−ε1/ε2_at_633_nm": 0.06, "colour_CIELAB": {"L*": 77, "a*": 3, "b*": 6, "C*": 7}, "sunlight_absorbed_by_an_opaque_piece_percent": 44, "daylight_through_a_10_nm_film_percent": 26, "width_of_hyperbolic_range_eV": 0.0, "absorption_of_a_small_sphere_in_water_um2_per_um3": {"400 to 700 nm": 15, "700 to 1350 nm": 5.3}, "mean_interband_ε2_from_800_to_2500_nm": 30}, "ground_state": {"method": "r²SCAN", "program": "dft", "energy_above_hull_meV_per_atom": 9, "magnetic_order": "none"}, "notes_on_the_results": {"notes": ["The free electrons' plasma energy is 3.78 eV (3.0 along a, 4.7 along b and 3.4 along c). The plasmon is given for light polarised along b, where the crystal conducts best. That polarisation's ε₁ first rises through zero at 1.29 eV, but with an ε₂ of 20 that is too damped to count as a plasmon. The lowest zero that is sharp, or has little loss, is the plasmon at 14.36 eV.", "For light polarised along b, the ε₂ of the transitions between bands is already over 1 at 0.3 eV, the lowest energy that is looked at, so no onset is given. A clear window, in which it stays under 1 just above the plasmon, is looked for only where the plasmon lies under 5 eV.", "At 633 nm, by axis, ε is −3.2 + 26i along a, −1.8 + 19i along b and 0.93 + 22i along c. Depending on the polarisation, it reflects 60% along a, 54% along b and 55% along c, a contrast of 6 points.", "The absorption of a small sphere of it in water has no strong, clear peak between 0.5 and 5 eV, but rises to 58 μm² per μm³ by 5 eV. The sphere's plasmon needs ε₁ near −3.5 and a small ε₂.", "From 2.83 eV to 4.54 eV, ε₁ is negative for one polarisation and positive for another, and that is the widest of several such stretches. But to count as hyperbolic it has to be larger in size than ε₂ in both, and no such range is 0.05 eV wide. Within that stretch it comes nearest at 3.08 eV, where ε is 4.8 + 14i along a, 1.8 + 10i along b and −5.9 + 17i along c."]}, "run_times": {"this_property": ["r²SCAN single point with independent-particle optics (8 atoms, 480 k-points, 240-point k-mesh for the optics, 114 bands, k·p interpolation between the k-points): 97 s on 4 vCPUs (AMD EPYC)."]}}